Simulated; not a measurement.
{"formula": "Ti5P3", "space_group": "P6_3/mcm", "property": "electron–phonon coupling and superconductivity", "method": {"name": "An attempt at harmonic phonons and their coupling to the electrons by linear response in r²SCAN, without spin–orbit coupling, and then at the isotropic Eliashberg equations, with an assumed μ* of 0.13, the conventional value (arXiv:cond-mat/9604124), which we take at the phonons' root mean square energy", "program": "dft", "known_error": "In our tests on 39 superconductors it gave 0.3 to 5.5 times the measured transition temperature, and typically 1.3 times, on 20 its λ was typically 1.5 times the value inferred from experiment, and a few metals that hardly superconduct, or don't, got transitions of up to 12 K."}, "notes": ["Spin fluctuations are left out, and if they are strong here they would lower the transition, or remove it."], "caution": "Some of these results are doubtful; see the notes after them.", "structure": {"cell": {"a": 7.27, "c": 5.05}, "sites": [["Ti", "4d", "1/3", "2/3", 0], ["Ti", "6g", 0.2583, 0, 0.25], ["P", "6g", 0.6164, 0, 0.25]], "relaxed_in": "r²SCAN", "starting_structure": "a calculated one from the Materials Cloud three-dimensional crystals database, as copied in the data set Massive Atomic Diversity"}, "values": {"electron_phonon_coupling_lambda": null, "superconducting_temperature_K": null}, "ground_state": {"method": "r²SCAN", "program": "dft", "energy_above_hull_meV_per_atom": 33, "magnetic_order": "ferromagnetic", "kind_of_order_is_decided_in_this_method": false}, "notes_on_the_results": {"notes": ["No value is given. The ground state has moments, which a run in PBEsol didn't keep, and this calculation is of the crystal without them.", "The run's numbers follow all the same. They may be far off.", "The DFT code relaxed the crystal again in r²SCAN, where its volume is 0.2% smaller. Linear response gave its harmonic phonons and their coupling to the electrons, on a mesh that stands for a supercell 15 Å wide. The electrons' smearing of 0.4 eV, with which the phonons were calculated, can hide a weak charge-density wave. For the sums over the Fermi surface, the phonons and their coupling were interpolated onto a much denser mesh.", "Coupling: λ = 0.86, with 1.01 states per eV per atom at r²SCAN's Fermi level. The density of states is averaged over much less than 0.1 eV, and a mean over that range differs from it. The phonons that couple have a logarithmic mean of 20.5 meV and a root mean square of 25.4 meV, so λ⟨ω²⟩ = 554 meV². That product goes inversely as the mass of the atoms that move, so it weighs light atoms most, and compares the strength of scattering only between crystals of like masses. The highest phonon is 53.0 meV.", "Phonons under 20.5 meV give half of λ. By wavevector, the 41% of the zone that couples most strongly gives half. The three lowest of the 48 branches give 22%. By the atoms that move, Ti gives 0.65 and P gives 0.21.", "Transition: the isotropic Eliashberg equations give 10.1 K with an assumed repulsion of μ* = 0.13 at the phonons' root mean square energy, 12.7 K with 0.10 and 7.8 K with 0.16. McMillan's formula gives 10.6 K, and Allen and Dynes's 11.1 K.", "The anisotropic equations, which let the gap vary over the Fermi surface as it can in a clean crystal, and follow the density of states away from the Fermi level, give 10.9 K. At a quarter of that temperature, the middle 90% of the states at the Fermi level have gaps of 1.40 to 1.88 meV, a spread of 28% of their mean.", "The coupling makes the electrons 1 + λ = 1.86 times as heavy, and with that their heat capacity over the temperature is γ = 35.55 mJ/(mol K²) per formula unit. The bands alone give a plasma energy of E = 2.1 eV and a Fermi speed of v = 0.16 × 10⁶ m/s, in the mean over directions. Without defects, the London penetration depth is then ħc√(1 + λ)/E = 127 nm. Mitrović's fit gives a superconducting gap of Δ = 1.62 meV for the isotropic transition, and so a coherence length of ħv/(πΔ(1 + λ)) = 10.9 nm.", "With an eighth of the points on the mesh for the Fermi surface, λ comes out within 1%, and the transition 0.3 K lower. The density of states on the mesh for the Fermi surface is 5% below the converged one, so λ is probably about as much too low. The figure that is given for the states at the Fermi level is the converged one, and not the mesh's. The phonons' own mesh wasn't refined. At q = (0, 0, 0.5) and q = (0.5, 0, 0.5) in the reciprocal axes of the cell that is given, where a distortion would double the primitive cell, the phonons are merely interpolated, so an instability there could be missed.", "The remaining notes are on the crystal's structure and ground state.", "Another structure of this formula, one from the Materials Project in space group Pnma, lies 11 meV per atom below the crystal.", "The magnetic order is undecided, since the lowest states are too close to rank with confidence. DFT often gives a metal weak moments that the real one lacks, so this one's may not be real."]}, "run_times": {"this_property": ["r²SCAN single point, 2 runs (16 atoms): 11 s (80 k-points) and 26 s (490 k-points) on 4 vCPUs (Intel Xeon).", "r²SCAN relaxation (16 atoms, 200 k-points, 5 steps): 5 s on 16 vCPUs (AMD EPYC).", "r²SCAN DFPT electron–phonon coupling with its ground state, Boltzmann resistivity and Eliashberg equations (16 atoms, 96 k-points, 12-point q-mesh, 2,592-point fine k- and q-mesh): 14 min on 60 vCPUs (Intel Xeon).", "Together these used 14 vCPU-hours."]}}